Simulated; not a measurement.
{"formula": "BaLa2Sc2O7", "space_group": "P4_2/mnm", "property": "point defect", "of": {"defect": "Sc on La's site"}, "method": {"name": "r²SCAN supercell at one k-point, searched from several starting structures in PBEsol, corrected for its size, and set against HSE06's band edges", "program": "VASP 6.6.1, with our DFT code for the band edges and the permittivity, and pydefect 0.10.1 for the correction", "known_error": "This sort of defect wasn't checked systematically, but donors' levels deeper than 0.1 eV were 0.4 eV from measured ones on average, and anion vacancies' 0.6 eV; formation energies were 0.5 eV off for Schottky and Frenkel pairs, nearly all in halides, and a like calculation of neutral oxygen vacancies was 0.8 eV off."}, "notes": ["An electron that might trap itself beside it wasn't sought. This Sc has no valence electron left to give once the defect's charge is 0, so at +2 the further holes are on the host's atoms. Only the nearest neighbours are listed, so longer bonds may be left out.", "The remaining notes are on the crystal's structure and ground state.", "The gap in r²SCAN is typically 20 to 30% too narrow, by our tests."], "caution": "Some of these results are doubtful; see the notes after them.", "structure": {"cell": {"a": 5.824, "c": 20.663}, "sites": [["Ba", "4f", 0.2418, 0.2418, 0], ["La", "8j", 0.23, 0.23, 0.1836], ["Sc", "8j", 0.2443, 0.2443, 0.4007], ["O", "4e", 0, 0, 0.0942], ["O", "4e", 0, 0, 0.376], ["O", "4g", 0.2813, 0.7187, 0], ["O", "8h", 0, 0.5, 0.11], ["O", "8j", 0.305, 0.305, 0.2921]], "relaxed_in": "r²SCAN", "starting_structure": "a calculated one from the Materials Project"}, "values": {"stable_charges": null, "transition_levels": null, "formation_energy_with_fermi_level_at_valence_band_top_eV": null, "formation_energy_with_fermi_level_in_mid_gap_eV": null}, "ground_state": {"method": "r²SCAN", "program": "our DFT code", "energy_above_hull_meV_per_atom": 0, "magnetic_order": "none"}, "notes_on_the_results": {"notes": ["Charges from +2 to −2 were calculated, in a supercell of 192 atoms whose images lie 11.6 Å apart. There, at one mean-value k-point, away from Γ, VASP relaxed 17 defect structures with PBEsol, and then, with r²SCAN, the best at each charge that the defect held. A relaxation stops, often at its first step in the second functional, once it is predicted to gain under 4 meV more in the first or 8 meV in the second, and that gain is counted. One that runs out of steps may have up to 50 meV left. The size correction (after Kumagai and Oba) uses a static permittivity of 25.", "The band edges are HSE06's, by our DFT code, 5.3 eV apart. Aligned by the mean electrostatic potential, HSE06's valence-band top lies 0.69 eV below r²SCAN's, and its conduction-band bottom 0.38 eV above r²SCAN's, whose gap is 4.26 eV with the supercell's settings. Unless it is said below, a deep level stays put while those edges move, so its depth changes by that edge's shift.", "The defect's levels aren't settled, since at a charge of −2 a run didn't finish or didn't settle.", "The study goes on without counting those runs of the defect, so none of the numbers below is settled. That leaves no calculated state at a charge of −2, though one there may be stable. It may lie far lower, so any formation energy below may be far too high, and any charge beyond those that were calculated is a guess. As the Fermi level rises through the gap, the defect's charge goes from +2 to +1, then 0. (+2/+1) isn't settled: it comes out 0.00 eV above the valence-band top and 5.33 eV below the conduction-band bottom, but would move towards the trapped hole's level by as much as that one is too deep. The crossing (+2/0) doesn't depend on that, and lies 0.31 eV above the valence-band top. (+1/0) lies 0.62 eV above the valence-band top and 4.71 eV below the conduction-band bottom: its hole traps itself on a single O (one with 4 La and 2 Sc neighbours). That comes from the closed shell's own orbital, counted from the band edge, which avoids the self-interaction that spreads such a carrier. This level moves with that edge, so HSE06's shift is no part of its depth. This study doesn't try the perfect crystal, which may trap a hole as deeply by itself.", "At a charge of 0, it has 6 O at 2.02 to 2.46 Å, where La had 7 O at 2.33 to 2.65 Å (of which 1 O is now 3.31 Å away), and lies 0.4 Å off the site. At a charge of +2, it has 6 O at 2.14 to 2.32 Å, where La had 7 O at 2.33 to 2.65 Å (of which 1 O is now 3.27 Å away), and lies 0.6 Å off the site, and one O atom has moved 1.3 Å towards the defect's site, and two O have formed a bond of 1.50 Å. At a charge of +1 the defect has the trapped hole. 79% of its orbital is on one O. The O's 2 bonds to Sc, of 2.02 to 2.71 Å, lengthen by between 0.16 and 0.19 Å, and its 4 bonds to La, of 2.63 to 3.36 Å, lengthen by between 0.09 and 0.13 Å.", "Formation energy, not settled: 1.05 eV with the Fermi level in mid-gap (0.42 eV at the valence-band top and 1.05 eV at the conduction-band bottom), under the conditions of growth that favour the defect most, with chemical potentials, counted from the elements at 0 K, of −0.73 eV for Sc and −0.57 eV for La, in equilibrium with solid LaScO₃ from the Materials Project and solid Ba₂LaSc₃O₈ from our own calculations. Under the conditions that favour it least, it costs 0.77 eV more.", "At a charge of +1 the defect can capture an electron from the conduction-band bottom, which frees 4.71 eV. Its luminescence isn't settled, since its levels aren't, so these numbers are only for information. The atoms then move, by 3.4 amu^½ Å in mass-weighted distance, and give 1.11 eV to phonons, so the emission peaks at 3.60 eV. Of that relaxation, 0.22 eV is the correction for the cell's size, mostly for the ions' polarisation beyond it. The motion and its forces are only those within the cell. By the forces that set off that motion, the phonons' mean energy is 49 meV, and so the Huang–Rhys factor is 23. That makes the band 0.55 eV wide at half its height in the cold, and 0.64 eV at 300 K. The two states' parabolas cross 2.9 eV up, which is the classical barrier to capture without light. Any error in HSE06's gap passes into these energies.", "At a charge of −2 at least one starting structure didn't settle, or rearranged the whole cell, and is left out. Where Sc has a partly filled d or f shell, its levels are less sure, since r²SCAN misplaces such a shell. Much of the conduction-band bottom lies on La, whose 4f levels r²SCAN misplaces, so the defect's levels are less sure than usual."]}, "run_times": {"this_property": ["Our DFT code, r²SCAN single point (48 atoms, 16 k-points): 43 s on 4 vCPUs (Intel Xeon).", "Our DFT code, HSE06 single point with band energies (48 atoms, 16 k-points, bands at 2 k-points): 7.2 min on 32 vCPUs (Intel Xeon).", "Our DFT code, r²SCAN single point with band energies (48 atoms, 36 k-points, bands at 4 k-points): 24 s on 16 vCPUs (Intel Xeon).", "Our DFT code, r²SCAN DFPT Γ-point phonons, permittivity and Born charges with their ground state (48 atoms, 16 k-points, 16-point k-mesh for the field's response in a reduced basis): 25 min on 16 vCPUs (AMD EPYC).", "pydefect, finite-size charge corrections, 19 runs: 2 to 26 s each on 4 vCPUs (AMD EPYC), summing to 93 s.", "Its runs, timed or not, include those on the perfect crystal, and any on an element, but not those behind its hull of competing phases."]}}